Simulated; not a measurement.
{"formula": "Zr6FeTe2", "space_group": "P-62m", "property": "plasma frequency and Fermi velocity", "method": {"name": "r²SCAN", "program": "The DFT code and BoltzTraP2 26.3.1", "known_error": "In our tests on 28 metals, its plasma frequencies missed the measured ones by 13% in the median and were mostly too high, most of all in the magnets Fe and FeSn, at 1.7 and 2.6 times the measured."}, "notes": ["BoltzTraP2 interpolated the bands from 258 irreducible k-points. The sums over the Fermi surface are at 300 K, without spin–orbit coupling. The plasma frequency is Drude's, unscreened. All electrons are taken to have one mean free path λ, which isn't calculated. Correlations that make electrons heavier are left out.", "These are the figures of the magnetic order that is given, and can change much with that order.", "The remaining notes are on the crystal's structure and ground state.", "r²SCAN can give a metal moments that are too large, or that the real one lacks, and can choose the wrong order."], "caution": "The crystal's structure or ground state is in some doubt; see the notes after the results.", "values": {"plasma_frequency_eV": 2.48, "rms_fermi_velocity_1e5_m_per_s": 2.93, "resistivity_times_mean_free_path_1e-16_ohm_m2": 24.6, "lowest_plasma_frequency_eV": 1.26, "highest_plasma_frequency_eV": 3.91, "resistivity_times_mean_free_path_along_best_axis_1e-16_ohm_m2": 10.5, "resistivity_times_mean_free_path_along_worst_axis_1e-16_ohm_m2": 75.7}, "structure": {"cell": {"a": 7.765, "c": 3.68}, "sites": [["Zr", "3f", 0.408, 0, 0], ["Zr", "3g", 0.7604, 0, 0.5], ["Fe", "1a", 0, 0, 0], ["Te", "2d", "1/3", "2/3", 0.5]], "relaxed_in": "r²SCAN", "starting_structure": "a measured one from the Crystallography Open Database"}, "ground_state": {"method": "r²SCAN", "program": "dft", "energy_above_hull_meV_per_atom": 0, "magnetic_order": "antiferromagnetic"}, "notes_on_the_results": {"notes": ["The plasma frequency is 1.26 eV in the ab plane and 3.91 along c, with a root mean square of 2.48.", "The resistivity times λ is 75.7 × 10⁻¹⁶ Ω m² in the ab plane and 10.5 along c, with a harmonic mean of 24.6.", "The remaining notes are on the crystal's structure and ground state.", "A non-collinear magnetic order, of which none was calculated, is likely to be lower.", "In its magnetic order, a distortion shifts atoms by up to 0.06 Å, which is averaged out in the structure that is given."]}, "run_times": {"this_property": ["r²SCAN single point with band energies, 5 runs (18 atoms, 240 k-points, spin-polarised): from 19 min (bands at 258 k-points) to 26 min (bands at 112 k-points) on 16 vCPUs (AMD EPYC), summing to 1.9 h.", "BoltzTraP2, band interpolation and Boltzmann transport, 3 runs (18 atoms, 26 bands): from 3 s (48 irreducible k-points) to 5 s (258 irreducible k-points) on 4 vCPUs, summing to 12 s.", "Together these used 30 vCPU-hours."]}}